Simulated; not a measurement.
{"formula": "C12H12Cl3NO2", "space_group": "P-1", "property": "effective masses", "method": {"name": "r²SCAN+rVV10 without spin–orbit coupling or phonons, as the bare bands' conductivity masses, averaged over each edge's carriers at 300 K", "program": "The DFT code and BoltzTraP2 26.3.1"}, "notes": ["A carrier's mass is the harmonic mean over directions.", "The distance to the next band is the least at one k-point, among the states within 0.1 eV of the edge.", "A density-of-states mass gives the effective density of states at 300 K, and can lie under the conductivity mass where a band isn't parabolic.", "Values are capped at 50 mₑ. A heavier mass is only rough, and the interpolation's noise can make it far too light.", "Coordinates of k are in the reciprocal axes of the conventional cell."], "caution": "Some of these results are doubtful; see the notes after them.", "values": {"electron_mass_mₑ": 20, "electron_masses_by_direction_mₑ": {"at 23° from [11−1]": 15, "at 20° from the normal to the bc plane": 19, "at 19° from c": 36}, "electron_density_of_states_mass_mₑ": 12, "effective_density_of_conduction_states_at_300_K_per_cm3": 1.1e+21, "conduction_bottom_at": "zone-boundary point k = (0, 0.5, 0)", "distance_to_the_next_conduction_band_eV": 0.29, "hole_mass_mₑ": 9.0, "hole_masses_by_direction_mₑ": {"at 12° from [1−10]": 3.5, "at 21° from a": 26, "at 3° from the normal to the ab plane": "over 50"}, "hole_density_of_states_mass_mₑ": 8.2, "effective_density_of_valence_states_at_300_K_per_cm3": 5.9e+20, "valence_top_at": "zone-boundary point k = (0.5, 0, 0.5)", "distance_to_the_next_valence_band_eV": 0.01}, "structure": {"cell": {"a": 6.79, "b": 9.192, "c": 10.514, "alpha": 71.54, "beta": 84.14, "gamma": 83.84}, "sites": [["C", "2i", 0.0279, 0.4507, 0.2861], ["C", "2i", 0.0371, 0.7744, 0.5038], ["C", "2i", 0.0607, 0.4349, 0.8386], ["C", "2i", 0.1224, 0.659, 0.6281], ["C", "2i", 0.2196, 0.101, 0.9716], ["C", "2i", 0.2711, 0.937, 0.0153], ["C", "2i", 0.2739, 0.1963, 0.8449], ["C", "2i", 0.3041, 0.5641, 0.5903], ["C", "2i", 0.371, 0.8682, 0.9121], ["C", "2i", 0.3683, 0.1213, 0.7416], ["C", "2i", 0.3888, 0.4496, 0.7144], ["C", "2i", 0.4195, 0.9536, 0.7851], ["H", "2i", -0.0165, 0.7155, 0.4401], ["H", "2i", 0.0469, 0.6464, 0.1079], ["H", "2i", 0.0812, 0.5149, 0.3459], ["H", "2i", 0.0875, 0.1525, 0.4698], ["H", "2i", 0.0994, 0.4969, 0.9051], ["H", "2i", 0.1504, 0.8486, 0.4436], ["H", "2i", 0.1579, 0.3876, 0.2521], ["H", "2i", 0.1704, 0.7227, 0.6907], ["H", "2i", 0.2629, 0.5021, 0.5247], ["H", "2i", 0.4188, 0.6394, 0.5351], ["H", "2i", 0.4364, 0.5133, 0.7768], ["H", "2i", 0.5172, 0.3786, 0.6916], ["O", "2i", 0.2443, 0.8552, 0.1323], ["O", "2i", 0.3857, 0.1953, 0.6234], ["N", "2i", 0.2387, 0.3505, 0.7988], ["Cl", "2i", 0.1141, 0.1708, 0.0996], ["Cl", "2i", 0.4162, 0.6734, 0.9659], ["Cl", "2i", 0.474, 0.1212, 0.3367]], "relaxed_in": "r²SCAN+rVV10", "starting_structure": "a measured one from the Crystallography Open Database"}, "ground_state": {"method": "r²SCAN+rVV10", "program": "dft", "energy_above_hull_meV_per_atom": 303, "magnetic_order": "none"}, "notes_on_the_results": {"notes": ["Holes, whose edge lies at the zone-boundary point k = (0.5, 0, 0.5): 3.47 mₑ at 12° from [1−10], 25.9 at 21° from a and 140 at 3° from the normal to the ab plane, with a harmonic mean of 8.99. Their density-of-states mass, with all bands and valleys, is 8.21 mₑ. At the edge's own wavevector, the next band lies 0.12 eV lower. Among the states within 0.1 eV of the edge, that vertical distance falls to about 0.01 eV.", "The gap of these bands, 1.05 eV, is well under HSE06's with spin–orbit coupling, 1.75, so their edges may be other states than the real ones, or have other shapes.", "The remaining notes are on the crystal's structure and ground state.", "Its volume ends 5% smaller than in the measured structure from which it began. The calculation leaves out thermal and zero-point expansion.", "In our tests on crystals of molecules, so narrow a gap in r²SCAN+rVV10 was typically 25 to 40% narrower than HSE06's, which may itself be too narrow."], "on_the_method": {"known_error": "We have no test on crystals of molecules or on bands as narrow as its electrons' and holes', whose masses depend strongly on the functional, and whose real carriers often hop as small polarons."}}, "run_times": {"this_property": ["r²SCAN+rVV10 single point with band energies, 5 runs (60 atoms, 18 k-points): from 12 s (bands at 1 k-point) to 69 s (bands at 320 k-points) on 16 vCPUs, summing to 3.1 min.", "BoltzTraP2, band interpolation and Boltzmann transport (60 atoms, 4 bands, 297 irreducible k-points): 2 s on 4 vCPUs (Intel Xeon).", "Together these used 50 vCPU-minutes."]}}